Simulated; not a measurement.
{"formula": "NiPd7Cu4", "space_group": "P-1", "property": "magnetic ground state among collinear orders", "method": {"name": "r²SCAN", "program": "dft", "known_error": "On metals of V to Ni other than oxides and halides in our tests, it told rightly whether a magnet has a net moment or is an antiferromagnet in 82 of 96, made strong magnets' net moments 14% too large on average, and gave moments to 13 of 22 that have no magnetic order. Its competing phases and elements may have used any of our builds. Put on one zero, their energies agreed within 0.13 meV per atom in nine of ten, but about one magnetic run in fifty ended in another state."}, "notes": ["The moments are spins alone, and a site's is that within a sphere whose radius is about 0.4 of its atom's shortest bond.", "A label such as Pd1 counts that element's sites, in the structure's order.", "Moments that are too large can reverse the polarisation's sign, as they do in iron.", "In our tests r²SCAN made most magnetic metals' net moments too large, a few by over half. A weak moment can be several times too large, and even a large one may not be real."], "caution": "Some of these results are doubtful; see the notes after them.", "structure": {"cell": {"a": 4.678, "b": 5.329, "c": 7.082, "alpha": 76.74, "beta": 72.09, "gamma": 88.42}, "sites": [["Ni", "1a", 0, 0, 0], ["Pd", "1c", 0, 0.5, 0], ["Pd", "2i", 0.1625, 0.9208, 0.3347], ["Pd", "2i", 0.3273, 0.3324, 0.6633], ["Pd", "2i", 0.4884, 0.7522, 0.9973], ["Cu", "2i", 0.1678, 0.4166, 0.3337], ["Cu", "2i", 0.3373, 0.8318, 0.6633]], "relaxed_in": "r²SCAN", "starting_structure": "a calculated one from the Alexandria database"}, "values": {"magnetic_order": "ferromagnetic", "kind_of_order_is_decided_in_this_method": true, "net_moment_μB_per_formula_unit": 1.97, "magnetisation_T": 0.14, "site_moments_μB": {"Ni": 1.2, "Pd1": 0.1, "Pd2": 0.12, "Pd3": 0.09, "Pd4": 0.14}, "spin_polarisation_at_fermi_level_percent": -43, "list_of_orders": [{"order": "parallel spins", "energy_meV_per_magnetic_atom": 0}, {"order": "spins opposed in none of the Ni–Ni pairs at 4.68 Å, none at 5.33 Å and all at 7.08 Å", "energy_meV_per_magnetic_atom": 4.9}, {"order": "spins opposed in none of the Ni–Ni pairs at 4.68 Å, half at 5.33 Å and half at 7.08 Å", "energy_meV_per_magnetic_atom": 8.3}, {"order": "spins opposed in none of the Ni–Ni pairs at 4.68 Å, all at 5.33 Å and none at 7.08 Å", "energy_meV_per_magnetic_atom": 13.6}, {"order": "spins opposed in all of the Ni–Ni pairs at 4.68 Å, none at 5.33 Å and none at 7.08 Å", "energy_meV_per_magnetic_atom": 18.7}]}, "ground_state": {"method": "r²SCAN", "program": "dft", "energy_above_hull_meV_per_atom": 34}, "notes_on_the_results": {"notes": ["By their coarse meshes of k-points, the list's energies can be several meV off.", "The polarisation is averaged over about 0.1 eV, and is negative since it favours the minority spin.", "This is the lowest state found from ten collinear starts. The list's distances and energies, per Ni, are from rougher runs with fewer k-points, on the structure relaxed from parallel spins. With the full k-points, and relaxed only where that promised a gain, the best other state lies 4.7 meV per Ni higher. The list leaves out further states, from +13.9 up."]}}